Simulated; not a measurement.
{"fragment": "CH2CHCC", "formula": "C4H3", "face": "Ti₅Si₃(0001)", "about": "Part of a network of reactions for the thermal atomic layer deposition of Ti5Si3 on itself. The slab was cut from the crystal at rev-vdW-DF2's lattice (a = 7.444, c = 5.105 Å), and is 7.7 Å thick, with its lowest 53% of atoms held and Si and Ti outermost. In rev-vdW-DF2 it had the lowest surface energy of 13 endings of 3 low-index faces that aren't polar, each in its smallest cell, at chemical potentials midway between those of the film's equilibria with its two neighbouring solids. It's a magnet in rev-vdW-DF2, with up to 0.3 μB on an atom, and the learned potentials that proposed its structures take no spin. In rev-vdW-DF2's tests of this slab with Cl, CO and an adatom, a finer k-mesh than the energies' moved an energy of adsorption by up to 0.005 eV (0.2%), and more held layers by 0.08 eV (3.8%), where the percentages are of those energies' mean size. The moments lie in the slab's held underside, and the calculated crystal has none. They vary by a few μB a cell with the method and the k-mesh, at little cost in energy. r²SCAN+rVV10 would make the clean slab a stronger magnet, and 10 meV an atom lower than without spin, but that state isn't used.", "method": "Plane-wave PAW DFT. rev-vdW-DF2 made the structures and vibrations, from starts that learned potentials proposed, and r²SCAN+rVV10, optB88-vdW and RPBE are single points on those structures. optB88-vdW is close kin to rev-vdW-DF2, so their agreement shows little, and RPBE has no dispersion, so it binds large fragments too weakly. A star marks what is adsorbed. Each fragment is alone in its cell on a clean face, where a film that grows is crowded and rough. Energies are electronic, with no zero-point energy unless they say so. The slab is Ti54Si36, with its lowest 48 atoms held, in a cell of 1.44 nm² by 25 Å, with a dipole correction. Its k-mesh is 2×2 shifted for structures and 3×3 shifted for energies, which are extrapolated from a Gaussian smearing of 0.2 eV. Each energy had a search for lower electronic states. rev-vdW-DF2's also tested for a magnet, and the other methods have spin only where it found one. Free molecules and solids were relaxed in rev-vdW-DF2 too, in cells and meshes of their own, and each method has one cutoff for them and the slab. Atoms count as bonded within 1.22 times the sum of their covalent radii plus 0.1 Å, and hollows of different stacking aren't told apart. Wavenumbers are with the slab held still, so by the reduced mass the stretch of a bond to one of its atoms is too low, by up to about half where that atom is much the lighter.", "search": "The learned potential PET-MAD relaxed 112 starts, which were made by docking it at random sites. It then tried 64 changes to the lowest. Another learned potential relaxed 144 more starts. DFT relaxed 4 of the proposed structures.", "known_errors": ["Against 9 binding energies of H, O and small molecules on Ru, Rh and Ir, derived from measurements, the mean absolute error was 0.33 eV (29% of the mean size) in rev-vdW-DF2, 0.49 (43%) in r²SCAN+rVV10, 0.33 (29%) in optB88-vdW and 0.29 (25%) in RPBE. In rev-vdW-DF2, all of them were too strong. RPBE's error is mostly that of NH₃ and two alkanes, which it binds too weakly or not at all. In rev-vdW-DF2, 7 differences between them of over 0.2 eV (0.61 on average) were 25% off, and 100% had the right sign. So rev-vdW-DF2 missed our pass mark (0.2 eV and 25%, with differences under 50% off and 85% right in sign). Trends between faces are barely tested. No measured case had a halogen, a precursor or a large ligand, or was on Mo or a compound.", "A random 75 early fragments were searched again, about three times as hard and from another seed. In rev-vdW-DF2 that found a state over 0.1 eV lower (3% of a mean formation energy) in 6 of them, by at most 0.8 eV. The larger ones among them had had about 50 to 65 starts on PET-MAD, where later ones have 112."], "first_starts_that_became_something_else_on_PET-MAD": {"cyclo[CCCH2CH]*": 1, "CH2CHC* + C*": 1}, "formation_energy_eV": {"reaction": "4 CH4(g) → CH2CHCC* + 6.5 H2(g)", "rev-vdW-DF2": 3.13, "r²SCAN+rVV10": 3.66, "optB88-vdW": 3.15, "RPBE": 4.58, "range": "1.45 eV, 40% of their mean size (0.53 eV without RPBE)", "signs": "agree"}, "in_rev-vdW-DF2": {"bonded": "C to 1 Si and 2 Ti; C to 3 Ti; C to 1 Ti (×2)", "bonds_to_the_slab_Å": {"C1–Si(s)": [1.82], "C1–Ti(s)": [2.08, 2.11], "C2–Ti(s)": [2.21, 2.23, 2.38], "C3–Ti(s)": [2.41], "C5–Ti(s)": [2.42]}, "own_bonds_Å": {"C1–C2": 1.38, "C2–C3": 1.44, "C3–H4": 1.1, "C3–C5": 1.38, "C5–H6": 1.09, "C5–H7": 1.09}, "bader_charge_e": -2.03, "bader_charges_e": {"C1": -1.3, "C2": -0.6, "C3": -0.06, "H4": 0.04, "C5": -0.2, "H6": 0.04, "H7": 0.05}, "work_function_eV": {"clean": 4.54, "with_it": 4.43}, "d_band_centre_of_the_bonded_atoms_when_clean_eV": 0.95, "moment_of_the_cell_μB": {"clean": 2.07, "with_it": 0.65}, "largest_move_of_a_slab_atom_Å": 0.23, "wavenumbers_cm-1": "116 198 273 279 339 374 461 472 589 682 793 902 908 1071 1232 1346 1437 1489 3007 3020 3131", "poses_and_their_eV_above_it_on_the_structures_mesh": [["C to 1 Si and 2 Ti; C to 3 Ti; C to 1 Ti (×2)", 0.0], ["C to 3 Ti; C to 1 Si and 2 Ti; C to 1 Ti (×2)", 0.15], ["C to 3 Ti; C to 1 Si and 2 Ti", 0.17]], "structure_Å": "C1 0.00 0.00 1.06; C2 -1.24 0.58 1.21; C3 -1.83 1.47 2.18; H4 -1.18 2.21 2.65; C5 -3.20 1.57 2.34; H6 -3.85 0.73 2.11; H7 -3.63 2.39 2.92; Ti(s) -1.26 -1.17 -0.16; Ti(s) 0.39 1.63 -0.17; Si(s) 1.31 -0.81 0.08; Ti(s) -2.77 1.56 -0.04"}, "doubts": ["Some of these results are doubtful; see the notes after them."], "notes_on_the_results": {"doubts": ["It has no spin in r²SCAN+rVV10, which would make the slab a stronger magnet. Its energy includes rev-vdW-DF2's change with spin less the clean slab's, of -0.01 eV.", "It had the program's warning on its electronic state: unconfirmed state."]}, "run_times": ["a search for a fragment's poses with the learned potential PET-MAD (97 atoms): 731 s on 16 vCPUs (AMD EPYC).", "relaxations with a learned potential, and not DFT (97 atoms): 21 s on one shared H100.", "rev-vdW-DF2 relaxation of a slab, 5 runs (90 to 97 atoms): 360 to 964 s each on 16 vCPUs (AMD EPYC).", "rev-vdW-DF2 single point on a slab, with a search for lower electronic states, 5 runs (90 to 97 atoms): 38 to 9,352 s each on 16 vCPUs (AMD EPYC, Intel Xeon).", "r²SCAN+rVV10 single point on a slab, with a search for lower electronic states, 2 runs (90 to 97 atoms): 334 to 486 s each on 16 vCPUs (Intel Xeon).", "optB88-vdW single point on a slab, with a search for lower electronic states, 2 runs (90 to 97 atoms): 889 to 1,089 s each on 16 vCPUs (AMD EPYC).", "RPBE single point on a slab, with a search for lower electronic states, 2 runs (90 to 97 atoms): 1,175 to 1,429 s each on 16 vCPUs (AMD EPYC).", "rev-vdW-DF2 force constants of an adsorbate by finite differences in the DFT code, 2 runs (97 atoms): 725 to 1,242 s each on 16 vCPUs (AMD EPYC)."]}